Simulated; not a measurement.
{"formula": "Cr3NiB3", "space_group": "Cmcm", "property": "Bader charges", "method": {"name": "r²SCAN, with Bader's analysis of the density", "program": "our DFT code", "known_error": "In our tests on over 100 crystals, our DFT code's and VASP's mean charges of an element differed by 0.01 e in the median, and by about 0.3 e at most, in perchlorates, where our DFT code's match a calculation with all the electrons."}, "notes": ["Sites are numbered by element in the order of the structure's list, and are given only where an element's atoms differ by 0.05 e or more.", "A Bader charge is not an oxidation state: in a salt it's usually smaller, and in an alloy it also counts how the atoms share the space.", "Our own script averages the atoms' charges, and gives any maximum of the density on a bond between two like atoms of a non-metal or metalloid to those atoms.", "Electrons between the atoms, as in an electride, count as an atom's unless the density has a maximum there.", "The remaining notes are on the crystal's structure and ground state.", "r²SCAN puts the magnetic metals Cr, Fe and Co too low in energy beside many of their compounds, so one that has been made can seem unstable, most of all where that element is among its competing phases.", "r²SCAN can give a metal moments that are too large, or that the real one lacks, and can choose the wrong order."], "values": {"mean_charges_e": {"Cr": 0.9, "Ni": -0.39, "B": -0.77}, "charges_of_unlike_sites_e": {"B1": -0.87, "B2": -0.72}, "mean_basin_volumes_Å3": {"Cr": 8.9, "Ni": 10.2, "B": 8.1}}, "structure": {"cell": {"a": 3.001, "b": 7.955, "c": 10.272}, "sites": [["Cr", "4c", 0, 0.0044, 0.25], ["Cr", "8f", 0, 0.2906, 0.1109], ["Ni", "4a", 0, 0, 0], ["B", "4c", 0, 0.7156, 0.25], ["B", "8f", 0, 0.4083, 0.6079]], "relaxed_in": "r²SCAN", "starting_structure": "a guess, made by putting other elements into another crystal's structure, and relaxing or resizing it with learned potentials"}, "ground_state": {"method": "r²SCAN", "program": "our DFT code", "energy_above_hull_meV_per_atom": 34, "magnetic_order": "antiferromagnetic"}, "run_times": {"this_property": ["Our DFT code, r²SCAN single point with Bader charges (14 atoms, 768 k-points, spin-polarised): 2.0 min on 16 vCPUs (AMD EPYC)."]}}